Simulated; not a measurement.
{"formula": "CaNiP4O12", "space_group": "C2/c", "property": "Bader charges", "method": {"name": "r²SCAN+U (U = 2.4 eV on Ni), with Bader's analysis of the density", "program": "our DFT code", "known_error": "In our tests on over 100 crystals, our DFT code's and VASP's mean charges of an element differed by 0.01 e in the median, and by about 0.3 e at most, in perchlorates, where our DFT code's match a calculation with all the electrons."}, "notes": ["Sites are numbered by element in the order of the structure's list, and are given only where an element's atoms differ by 0.05 e or more.", "A Bader charge is not an oxidation state: in a salt it's usually smaller, and in an alloy it also counts how the atoms share the space.", "Our own script averages the atoms' charges, and gives any maximum of the density on a bond between two like atoms of a non-metal or metalloid to those atoms.", "The remaining notes are on the crystal's structure and ground state.", "In our tests on oxides of divalent Mn or Ni, the gap in r²SCAN with a U was mostly too narrow, by up to 1.8 eV.", "r²SCAN+U can choose the wrong magnetic order, or give one to a crystal that really has none."], "structure": {"cell": {"a": 12.15, "b": 8.711, "c": 9.785, "beta": 118.21}, "sites": [["Ca", "4e", 0, 0.5509, 0.25], ["Ni", "4c", 0.25, 0.25, 0], ["P", "8f", 0.0024, 0.2195, 0.4704], ["P", "8f", 0.1919, 0.0017, 0.6975], ["O", "8f", 0.0393, 0.3609, 0.4209], ["O", "8f", 0.0583, 0.2346, 0.9266], ["O", "8f", 0.0863, 0.1188, 0.1789], ["O", "8f", 0.1227, 0.1121, 0.5512], ["O", "8f", 0.2119, 0.4163, 0.8289], ["O", "8f", 0.2356, 0.0849, 0.845]], "relaxed_in": "r²SCAN+U (U = 2.4 eV on Ni)", "starting_structure": "a calculated one from the Materials Project"}, "values": {"mean_charges_e": {"Ca": 1.68, "Ni": 1.47, "P": 3.88, "O": -1.56}, "charges_of_unlike_sites_e": {"O1": -1.54, "O2": -1.54, "O3": -1.6, "O4": -1.61, "O5": -1.53, "O6": -1.52}, "mean_basin_volumes_Å3": {"Ca": 11.8, "Ni": 8.8, "P": 2.9, "O": 16.0}}, "ground_state": {"method": "r²SCAN+U", "program": "our DFT code", "energy_above_hull_meV_per_atom": 2, "magnetic_order": "antiferromagnetic"}, "run_times": {"this_property": ["Our DFT code, r²SCAN+U single point with Bader charges (36 atoms, 84 k-points, spin-polarised): 2.0 min on 16 vCPUs (AMD EPYC)."]}}